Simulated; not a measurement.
{"formula": "Sr2AgIn", "space_group": "Fm-3m", "property": "Bader charges", "method": {"name": "r²SCAN, with Bader's analysis of the density", "program": "our DFT code", "known_error": "In our tests on over 100 crystals, our DFT code's and VASP's mean charges of an element differed by 0.01 e in the median, and by about 0.3 e at most, in perchlorates, where our DFT code's match a calculation with all the electrons."}, "notes": ["A Bader charge is not an oxidation state: in a salt it's usually smaller, and in an alloy it also counts how the atoms share the space.", "Our own script averages the atoms' charges, and gives any maximum of the density on a bond between two like atoms of a non-metal or metalloid to those atoms.", "Electrons between the atoms, as in an electride, count as an atom's unless the density has a maximum there."], "values": {"mean_charges_e": {"Sr": 1.29, "Ag": -1.15, "In": -1.43}, "mean_basin_volumes_Å3": {"Sr": 21.8, "Ag": 38.1, "In": 45.4}}, "structure": {"cell": {"a": 7.981}, "sites": [["Sr", "8c", 0.25, 0.25, 0.25], ["Ag", "4a", 0, 0, 0], ["In", "4b", 0.5, 0.5, 0.5]], "relaxed_in": "r²SCAN", "starting_structure": "a calculated one from the Alexandria database"}, "ground_state": {"method": "r²SCAN", "program": "our DFT code", "energy_above_hull_meV_per_atom": 70, "magnetic_order": "none"}, "run_times": {"this_property": ["Our DFT code, r²SCAN single point with Bader charges (4 atoms, 12×12×12 k-mesh): 21 s on 4 vCPUs (Intel Xeon)."]}}